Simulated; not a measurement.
{"fragment": "I", "formula": "I", "covered_by": "C2H5*, 9 in the cell, or 6.2 a nm²", "face": "θ-CuAl₂(001)", "about": "Part of a network of reactions for the thermal atomic layer deposition of CuAl2 on itself. The slab was cut from the crystal at rev-vdW-DF2's lattice (a = 6.044, c = 4.870 Å), and is 7.1 Å thick, with its lowest 55% of atoms held and Al outermost. In rev-vdW-DF2 it had the lowest surface energy of 29 endings of 9 low-index faces that aren't polar, each in its smallest cell, at chemical potentials midway between those of the film's equilibria with its two neighbouring solids. In rev-vdW-DF2's tests of this slab with Cl, CO and an adatom, a finer k-mesh than the energies' moved an energy of adsorption by up to 0.07 eV (5.8%), a wider cell (where the site was the same) by 0.02 eV (1.8%), and more held layers by 0.10 eV (8.0%), where the percentages are of those energies' mean size. The film is taken to be this form of the crystal, though it may grow in another, or be amorphous.", "method": "Plane-wave PAW DFT in our DFT code. rev-vdW-DF2 made the structures and vibrations, from starts that learned potentials proposed, and r²SCAN+rVV10, optB88-vdW and RPBE are single points on those structures. optB88-vdW is close kin to rev-vdW-DF2, so their agreement shows little. RPBE has no dispersion, so it binds large fragments too weakly, to the slab and to each other. A star marks what is adsorbed. Energies are electronic, with no zero-point energy unless they say so. PET-MAD ran with D3 dispersion. The slab is Al64Cu24, with its lowest 48 atoms held, in a cell of 1.46 nm² by 25 Å, with a dipole correction. Its k-mesh is 3×3 for structures and 3×3 for energies, which are extrapolated from a Gaussian smearing of 0.2 eV. Each energy had a search for lower electronic states. rev-vdW-DF2's also tested for a magnet, and the other methods have spin only where it found one. In a bond or a structure the slab's atoms are marked (s) and the layer's (l), and z is from the slab's highest atom under the layer alone. Atoms count as bonded within 1.22 times the sum of their covalent radii plus 0.1 Å, and hollows of different stacking aren't told apart. Wavenumbers are with the slab held still, so by the reduced mass the stretch of a bond to one of its atoms is too low, by up to about half where that atom is much the lighter. The layer is held still too, so the stretch of a heavy atom's bond to one of its light atoms can be several times too low. The layer's copies are spectators, and whatever the equation names is added to them. Every structure has that same count, which stay whole on the slab but are arranged anew, and its energy is taken against the layer alone, as its own search arranged it, which needn't be the lowest way. What is added can squeeze the spectators into the rest of a small cell, which can cost more than on a wide face at this coverage. Only a metal atom that is added, bare or in a complex, may bond to spectators, and not if one of its ligands is their like. Any other bond to one counts as another species, and so as another step. Whether such a layer would form, or last at a process's temperature, isn't tested here.", "the_layer_alone_in_rev-vdW-DF2": {"copies_by_their_bonds": {"C to 1 Al": 9}, "it_rebuilds_the_face": "It moves atoms of the slab by up to about 0.8 Å."}, "known_errors": ["Against 9 binding energies of H, O and small molecules on Ru, Rh and Ir, derived from measurements, the mean absolute error was 0.33 eV (29% of the mean size) in rev-vdW-DF2, 0.49 (43%) in r²SCAN+rVV10, 0.33 (29%) in optB88-vdW and 0.29 (25%) in RPBE. In rev-vdW-DF2, all of them were too strong. RPBE's error is mostly that of NH₃ and two alkanes, which it binds too weakly or not at all. In rev-vdW-DF2, 7 differences between them of over 0.2 eV (0.61 on average) were 25% off, and 100% had the right sign. So rev-vdW-DF2 missed our pass mark (0.2 eV and 25%, with differences under 50% off and 85% right in sign). Trends between faces are barely tested. No measured case had a halogen, a precursor or a large ligand, or was on Mo or a compound.", "That check is of clean faces. Among spectators only two values were checked, water's binding among O on Ru and CO's barrier to burning among O on Rh (with 0.44 of a layer, against the measured 0.5), and the mean absolute error was 0.18 eV (20% of the mean size) in rev-vdW-DF2, 0.33 (37%) in r²SCAN+rVV10, 0.18 (21%) in optB88-vdW and 0.27 (30%) in RPBE. These are too few for a pass.", "A lower arrangement may exist. A fragment that is no step's reactant has seldom had such a start.", "Of 161 random states and tops on covered faces, a search twice as long from another seed found one lower by over 0.1 eV for 29 (18%), by 1.12 eV at most, and only a higher one for 25. It found one for 1 of the 2 that had none.", "In 14 random cases with no spin in the narrower cells, VASP's r²SCAN+rVV10 gave the saddles' heights over their two ends within 0.008 eV of this program's on average (1.0% of their mean size), and 0.04 eV at worst."], "search": "The learned potential PET-MAD relaxed 120 starts, and then 96 changes to the lowest. Some were set aside, as one of the slab's atoms left its site (6 starts). Another learned potential relaxed the lowest again. DFT relaxed 5 of the proposed structures.", "reaction": "I(g) → I*", "its_energy_eV": {"covered": {"rev-vdW-DF2": -2.05, "r²SCAN+rVV10": -2.05, "optB88-vdW": -2.05, "RPBE": -1.02, "range": "1.03 eV, 57% of their mean size (0.00 eV without RPBE)", "signs": "agree"}, "clean": {"rev-vdW-DF2": -2.84, "r²SCAN+rVV10": -2.98, "optB88-vdW": -2.83, "RPBE": -2.38}}, "rise_from_the_clean_face_eV": {"rev-vdW-DF2": 0.8, "r²SCAN+rVV10": 0.93, "optB88-vdW": 0.78, "RPBE": 1.36, "range": "0.58 eV, 60% of their mean size (0.15 eV without RPBE)", "signs": "agree"}, "in_rev-vdW-DF2": {"bonded": "I to 2 Al", "bonded_on_the_clean_face": "I to 2 Al", "bonds_to_the_slab_Å": {"I1–Al(s)": [2.72, 3.25]}, "bader_charge_e": -0.6, "work_function_eV": {"the_layer_alone": 4.26, "with_it": 4.44}, "wavenumbers_cm-1": "62 70 103", "to_the_nearest_spectators_Å": ["I1–H(l) 2.82", "I1–H(l) 2.91", "I1–H(l) 2.94"], "structure_Å": "I1 0.00 0.00 1.95; Al(s) 0.16 1.28 -0.44; Al(s) 1.34 -1.51 -0.59; H(l) 0.70 -2.68 2.52; H(l) 0.69 2.82 2.10; H(l) 2.62 -0.30 3.26"}, "notes_on_the_results": {"doubts": ["I*, with the layer, moves an atom of the slab by about 0.96 Å, so it doesn't simply lie on the face as that was cut."]}, "run_times": ["a search for a fragment's layers with the learned potential PET-MAD (200 atoms): 8,650 s on 16 vCPUs (AMD EPYC).", "anneals by molecular dynamics, and relaxations with a learned potential, and not DFT (151 atoms): 154 s on one shared H100.", "relaxations with a learned potential, and not DFT, 2 runs (151 to 152 atoms): 1 to 3 s each on one shared H100.", "rev-vdW-DF2 relaxation of a slab in our DFT code, 10 runs (151 to 152 atoms): 136 to 716 s each on 16 vCPUs (AMD EPYC, Intel Xeon).", "rev-vdW-DF2 single point on a slab in our DFT code, with a search for lower electronic states, 3 runs (151 to 152 atoms): 60 to 400 s each on 16 vCPUs (AMD EPYC, Intel Xeon).", "a search for a fragment's poses with the learned potential PET-MAD (89 atoms): 42 s on 16 vCPUs (AMD EPYC).", "a search for a fragment's poses among spectators with the learned potential PET-MAD (152 atoms): 1,409 s on 16 vCPUs (AMD EPYC).", "r²SCAN+rVV10 single point on a slab in our DFT code, with a search for lower electronic states, 2 runs (151 to 152 atoms): 179 to 184 s each on 16 vCPUs (AMD EPYC).", "optB88-vdW single point on a slab in our DFT code, with a search for lower electronic states, 2 runs (151 to 152 atoms): 36 to 71 s each on 16 vCPUs (AMD EPYC).", "RPBE single point on a slab in our DFT code, with a search for lower electronic states, 2 runs (151 to 152 atoms): 45 to 56 s each on 16 vCPUs (AMD EPYC).", "rev-vdW-DF2 force constants of an adsorbate by finite differences in our DFT code (152 atoms): 185 s on 16 vCPUs (AMD EPYC)."]}